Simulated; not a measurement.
{"film": "amorphous In–Ga–Zn oxide (In:Ga:Zn = 10:1:1)", "defect": "one added H", "method": "Plane-wave PAW DFT in VASP 6.6.1, with the potentials In_d, Ga_d_GW, Zn, O and H, at 450 eV, in a periodic amorphous cell of about 72 metal atoms, made self-consistent at the one k-point (¼, ¼, ¼). Each run begins with a rough one in PBEsol, which in a charged cell gives a BRMIX warning, as it starts from neutral atoms. Every run is a single point at a structure that r²SCAN relaxed in our DFT code, in a cell that a learned potential had quenched. A defect's structure is a minimum from a search about one site. It needn't be the lowest there, nor its charge the stable one. The cell has one defect for about 100 O, and a uniform background cancels any charge. Its O are matched to the perfect film's by the least movement, which also names any vacant site, and a distance from the defect is from the nearest of that site and its H. r²SCAN and LAK are meta-GGAs, and HSE06 is a screened hybrid. A shift is a core electron's binding energy, as XPS sees it, less its element's mean in the perfect cell. An initial-state shift has no hole, and is that of the depth of r²SCAN's 1s level, for the metals too. A shift with the hole comes from the cost in total energy of taking an electron from one atom's O 1s, In 3d, Ga 2p or Zn 2p shell and out of the cell, while the valence electrons relax, without spin, and the atoms and the other core electrons are held. That cost less the 1s level's depth is set against its mean over eight O, or two atoms of that metal, drawn at random from the perfect cell, and the difference is added to the initial-state shift. A defect's cell is aligned with the perfect one on the levels of the half of the atoms that lie furthest from the defect. The atoms described are any hydroxyl's O, the nearest metal to any H on metal and, where electrons are trapped, the nearby metal or pair of metals whose spheres gain most s electrons in r²SCAN. Beside an H, those must also match the metals that hold the electrons in our DFT code. If that leaves no O or no metal, the most changed one is added, which is that within 4 Å whose 1s level the defect moves most, up or down. In, Ga and Zn count as bonded to O within 2.65, 2.35 and 2.5 Å, and to H within 2.45, 2.2 and 2.25, and H to O within 1.3.", "film's_making": "The film is modelled by 7 cubic, periodic and stoichiometric cells of 177 atoms, with no surface and no hydrogen of their own. A learned potential cooled each from a melt, at 30 K/ps from 1,900 to 700 K, at no pressure. Most compositions were cooled more slowly, but those like this one then tend to crystallise. 1 more of this film's cells was dropped for beginning to crystallise. r²SCAN relaxed the cells to zero pressure, though a cube keeps a shear stress of about 1 GPa, and aged them: it put a vacancy (neutral, and +2) or a proton at each O, or a hydride beside each metal atom, relaxed, undid that and relaxed again, and kept any form that was over 0.04 eV lower with no O–O or metal–metal bond. A wider search can still find lower ones. A sputtered or ALD film isn't made so, and its structure may differ.", "known_errors": "An initial-state shift can have the wrong sign beside a defect: in our first 450 or so defects, r²SCAN's hole added 0.4 to 1.0 eV at a hydroxyl, and took 0.3 to 1.0 eV from a metal with trapped electrons, 0.2 ± 0.1 from a hydride's metal and 0.1 ± 0.2 from an O beside a vacancy. Beside a charged defect that was alone, with no free carriers, the shifts would be roughly 0.2 eV higher for each positive charge and lower for each negative one, which can be 100% of them, and that isn't added. The few drawn atoms leave the zero of the shifts with a hole unsure by about 0.04 eV, or 8% of a shift of 0.5 eV. In five defects' cells, a cutoff of 600 eV or four k-points moved r²SCAN's shifts by at most 0.01 eV, or 2% of their mean size. Between gases, such shifts were within about 5% of those of PySCF with all electrons, though each metal had only two or three gases. No larger cell was tried, and no second code has repeated a film.", "lab_check": "Against hydroxyls' measured O 1s shifts in eight crystalline hydroxides and oxyhydroxides, r²SCAN's were 14% (0.16 eV) off on average, mostly too small, which passes our bar of 25%. LAK's and HSE06's were 12% off. In amorphous InGaZnO₄, ZnGa₂O₄ and ZnAl₂O₄, seven separations of O 1s from a metal's line, less the same in that metal's own oxide, were 92% (0.23 eV) off in r²SCAN, which misses that bar, though the sources themselves scatter by 0.1 to 0.3 eV. The shifts of metal–metal bonds in GaSe and InSe had the right sign and were 33% too small, but are too few for a test. No shift at a vacancy or a hydride was checked.", "series": "XPS shifts: added H atoms in amorphous In–Ga–Zn oxide (In:Ga:Zn = 10:1:1)", "cell": {"name": "cell 6, site 79", "atoms_with_no_defect": "In60 Ga6 Zn6 O105", "side_Å": 13.31, "film's_density_g/cm³": 6.57}, "charge": "−1", "hydrogen_is": "a hydroxyl", "atoms_within_4_Å_of_the_defect_or_described_below,_by_their_numbers_in_this_cell,_xyz_in_Å": "H 177: 0.00 0.00 0.00; O 88: -0.89 -0.39 -0.18; O 126: 1.63 0.21 -0.35; O 79: -0.66 2.23 0.38; In 39: 0.06 -1.97 -1.31; In 1: -1.74 1.23 -1.26; In 26: 1.55 2.18 0.46; In 55: 2.46 -1.15 1.12; O 82: 0.88 -0.67 -2.77; O 174: 1.01 1.48 2.51; Ga 63: 2.43 0.02 -2.06; O 94: -0.88 -3.07 0.44; In 46: -1.13 1.65 2.55; In 9: -0.54 -2.28 2.31; O 149: 1.93 -2.64 -0.52; O 108: -1.43 -0.57 3.16; O 173: -1.93 -2.33 -2.01; O 156: -3.57 0.56 -0.59; In 14: -2.89 -2.59 -0.24; O 87: -1.58 1.07 -3.41; In 50: 2.16 0.16 3.74", "about_this_form": ["In r²SCAN this form's highest filled level lies over the conduction edge or within 0.3 eV of it, so in a larger cell the band may take its electrons.", "Its H is bonded as at charge +1, and metals nearby trap the two further electrons. Except in Ga-rich films with no In, such forms nearly always lie over their site's form at +1 in HSE06, even with the Fermi level at the conduction edge.", "The film doesn't go back once this defect is undone, so its changes include a lasting rearrangement."], "atoms": [{"line": "O 1s of atom 88", "is": "a hydroxyl's O", "neighbours_(and_how_many_O_each_metal_has)": "In at 2.13 Å (5 O), In at 2.16 Å (6 O); H at 0.986 Å", "from_the_defect_Å": 0.99, "in_the_perfect_film": "In at 2.06 Å (5 O), In at 2.13 Å (5 O), In at 2.15 Å (5 O), In at 2.38 Å (6 O)", "moved_from_there_Å": 3.86, "initial-state_shift_in_r²SCAN_eV": 0.31, "of_which_the_change_from_the_perfect_film_eV": 0.32, "shift_with_the_hole_eV": {"r²SCAN": 0.93, "LAK": 1.04, "HSE06": 0.9}}, {"line": "In 3d of atom 55", "is": "a metal with a share of the trapped electrons", "neighbours": "O at 2.16, 2.19, 2.22 and 2.28 Å; nearest metal In at 2.95 Å", "from_the_defect_Å": 2.94, "in_the_perfect_film": "O at 2.06, 2.09, 2.12, 2.13 and 2.28 Å; nearest metal In at 2.96 Å", "moved_from_there_Å": 0.31, "s_electrons_gained_in_r²SCAN": 0.13, "initial-state_shift_in_r²SCAN_eV": 0.32, "of_which_the_change_from_the_perfect_film_eV": 0.36, "shift_with_the_hole_eV": {"r²SCAN": -0.44, "LAK": -0.47, "HSE06": -0.51}}, {"line": "In 3d of atom 50", "is": "a metal with a share of the trapped electrons", "neighbours": "O at 2.07, 2.14, 2.15 and 2.15 Å; nearest metal In at 2.95 Å", "from_the_defect_Å": 4.33, "in_the_perfect_film": "O at 2.09, 2.12, 2.14, 2.15 and 2.17 Å; nearest metal In at 3.07 Å", "moved_from_there_Å": 0.19, "s_electrons_gained_in_r²SCAN": 0.05, "initial-state_shift_in_r²SCAN_eV": 0.45, "of_which_the_change_from_the_perfect_film_eV": 0.48, "shift_with_the_hole_eV": {"r²SCAN": 0.0, "LAK": -0.05, "HSE06": -0.04}}], "other_atoms_within_4_Å": {"columns": "the atom (and its neighbours), its distance from the defect in Å, its initial-state shift in r²SCAN, and the change in that from the perfect film, in eV", "rows": ["O 126 (In2Ga, was In3Ga) 1.68 -0.11 -0.05", "O 79 (In4) 2.35 0.21 -0.41", "In 39 (6 O) 2.37 -0.50 -0.15", "In 1 (5 O, was 4 O) 2.48 0.25 -0.51", "In 26 (5 O) 2.71 0.16 -0.03", "O 82 (In2Ga) 2.99 -0.29 -0.15", "O 174 (In4) 3.08 0.33 0.08", "Ga 63 (4 O, was 5 O) 3.19 0.02 -0.02", "O 94 (In4, was In3) 3.22 -0.07 0.20", "In 46 (6 O) 3.25 0.75 -0.01", "In 9 (4 O, was 5 O) 3.29 0.79 0.54", "O 149 (In4) 3.31 -0.40 0.01", "O 108 (In3Zn) 3.52 0.65 0.22", "O 173 (In3) 3.63 -0.50 0.01", "O 156 (In3) 3.67 -0.31 -0.41", "In 14 (5 O) 3.89 -0.04 0.15", "O 87 (In4) 3.90 0.39 -0.09"]}, "initial-state_shifts_in_r²SCAN_of_the_cell's_104_O_other_than_a_hydroxyl's": {"mean_change_from_the_perfect_film_of_the_10_within_4_Å_eV": -0.06, "greatest_eV": {"here": 1.08, "at_the_same_sites_in_the_perfect_film": 0.9}, "number_over_+0.8_eV": {"here": 3, "at_the_same_sites_in_the_perfect_film": 1}}, "rough_addition_to_the_shifts_beside_the_defect_if_it_were_alone,_with_no_background_or_free_carriers,_as_a_point_charge_in_the_film's_calculated_static_permittivity_eV": -0.18, "mean_seconds_for_one_hole_on_16_vCPUs,_with_the_last_two_starting_from_r²SCAN's_orbitals": {"the start in PBEsol": 304, "r²SCAN": 462, "LAK": 615, "HSE06": 2821}, "run_times": ["r²SCAN ground state, with core levels and field gradients, in VASP, 2 runs (177 to 178 atoms): 793 to 900 s each on 16 vCPUs (AMD EPYC).", "single points with a core hole in r²SCAN, then LAK, then HSE06, in VASP, 3 runs (178 atoms): 3,734 to 4,723 s each on 16 vCPUs (AMD EPYC, Intel Xeon).", "LAK ground state, with core levels and field gradients, in VASP (178 atoms): 996 s on 16 vCPUs (AMD EPYC).", "HSE06 ground state, with core levels and field gradients, in VASP (178 atoms): 3,199 s on 16 vCPUs (AMD EPYC)."]}